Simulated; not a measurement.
{"property": "binding energies and charge levels of a defect pair", "host": "wurtzite GaN", "formula": "GaN", "space_group": "P6_3mc", "defect": "Ge on a site of Ga next to a vacancy of N", "symbol": "Ge_Ga–v_N", "method": "The defects' values and the gaps are calculated by DFT, and not measured. The main ones are the hybrid HSE06's, with r²SCAN's beside them where those were obtained. The program is the DFT code, a plane-wave PAW code, at 420 eV, with one mean-value k-point in each supercell. In every functional the cell is held at r²SCAN's lattice, and the host's sites and the distances between them are r²SCAN's. At each charge r²SCAN relaxed many starts in the small cell (sites, bonds made or broken, spins and random moves), and the best of those in the main cell. HSE06 then relaxed the best few at the charges that might be stable, with further starts where a carrier might settle on one atom. Charged cells have Kumagai and Oba's correction (Phys. Rev. B 89, 195205), by our own code, with the static permittivity. Band edges are the perfect crystal's in the same functional, a hybrid's from a coarse mesh plus r²SCAN's change to a fine one, and they aren't shifted to the measured gap. As a check of the size, r²SCAN's lowest structures were relaxed again in the large cell. There is no spin–orbit coupling, dispersion term or vibrational energy. Each run's spin is collinear and fixed. Open shells with no net spin were tried only on dangling bonds in a covalent crystal, or where some moments had turned over by themselves. Holes on separate anions were mostly tried only with parallel spins, so their net spin is undecided.", "known_error": "Against 60 measured levels of pairs, most of them in Si and none a deep one in an oxide, this method's HSE06 missed by 0.09 eV on average and by at most 0.42, so close levels or spins may be in the wrong order, and 14 of the 60 came out metastable or at or beyond a band's edge. Against 18 measured binding energies HSE06 missed by 0.21 eV on average and by at most 0.74, nearly always binding too strongly. Other functionals' values weren't checked against measurements. Levels in wide-gap oxides and nitrides are probably less sure, since they move with the share of exact exchange. The large cell moved about 95% of r²SCAN's levels and bindings by 0.09 eV or less, though it tends to move a layered host's further. Searching 61 defects again, with three times the random moves, found a lower state in HSE06 for 5 of them, by 0.2 to 0.5 eV, and at 7 of 183 stable charges.", "definitions": "The two parts are nearest neighbours of their kinds of site, and an interstitial lies beside its partner or on an atom beside it. A binding energy is the separate parts' energy less the pair's, so it's positive where they attract. At a fixed charge the parts share it in the cheapest way that their counted states allow, which may leave a hole (h⁺) or an electron (e⁻) to the crystal. At a given Fermi level each has its own stable charge, and electrons come and go at that level. A neutral defect is the lowest of its neutral state and its charged ones with their carriers given to the crystal, at the band's edge or self-trapped. Each charge has the lowest sites, shape and spin that were found for it, so a level may join states on unlike sites. Levels are thermodynamic. Stable charges, structures and unlabelled values are HSE06's. A level at or just beyond an edge is of a localised state, and may lie inside the real gap, above all where HSE06's is too narrow. Another functional's values are for the same charges, from its own valence band, and may lie outside its own gap. They're left out where no such state was obtained in it, or its lowest isn't counted. A state isn't counted if a carrier has over 30% of its weight spread on the far half of the atoms, so shallow, hydrogen-like levels are missing, and such a donor or acceptor shows as charged across the gap. Nor is one in which the host breaks down at an extreme charge, by joining its anions with more holes than the parts bring or by further atoms leaving their sites, though most that have a milder charge's shape do count, as do most pairs with v_O at +2. Such states weren't searched in full. A state's energy is its cell's less the perfect cell's, with its electrons exchanged at the valence band's top and no reservoir for its atoms. Its nearest atoms are in Å from its middle. An atom's moment is the spin in its share of the cell, which can be a neighbour's dangling bond's. A small v is a vacancy.", "notes_with_values_in_HSE06_unless_they_name_another_method": [], "band_gap_eV": {"HSE06": 3.2, "r2SCAN": 2.35}, "binding_energies": {"at_fixed_charge": [{"reaction": "Ge_Ga(+1) + v_N(+1) → Ge_Ga–v_N(+2)", "binding_eV": {"HSE06": -0.54, "r2SCAN": -0.5, "r2SCAN_in_the_large_cell": -0.49}}, {"reaction": "Ge_Ga(+1) + v_N(0) → Ge_Ga–v_N(+1)", "binding_eV": {"HSE06": 0.36, "r2SCAN": 0.38, "r2SCAN_in_the_large_cell": 0.4}}, {"reaction": "Ge_Ga(+1) + v_N(-1) → Ge_Ga–v_N(0)", "binding_eV": {"HSE06": 1.08, "r2SCAN": 1.08, "r2SCAN_in_the_large_cell": 1.12}}], "by_fermi_level_in_HSE06": [{"fermi_level": "the valence band's top", "reaction": "Ge_Ga(+1) + v_N(+3) + 2 e⁻ → Ge_Ga–v_N(+2)", "binding_eV": {"HSE06": -1.39}}, {"fermi_level": "mid-gap", "reaction": "Ge_Ga(+1) + v_N(+1) → Ge_Ga–v_N(+2)", "binding_eV": {"HSE06": -0.54}}, {"fermi_level": "the conduction band's bottom", "reaction": "Ge_Ga(+1) + v_N(0) + e⁻ → Ge_Ga–v_N(0)", "binding_eV": {"HSE06": 1.09}}], "between_neutral_defects_in_HSE06": {"binding_eV": {"HSE06": 1.09}, "with_their_carriers_in_the_crystal": ["Ge_Ga(+1)"]}}, "stable_charges_in_HSE06": [2, 1, 0], "charge_transition_levels": [{"transition": "(+2/+1)", "above_valence_band_eV": {"HSE06": 2.19, "r2SCAN": 1.54, "r2SCAN_in_the_large_cell": 1.53}, "below_conduction_band_in_HSE06_eV": 1.01}, {"transition": "(+1/0)", "above_valence_band_eV": {"HSE06": 2.46, "r2SCAN": 1.91, "r2SCAN_in_the_large_cell": 1.88}, "below_conduction_band_in_HSE06_eV": 0.74}], "parts_alone": {"Ge_Ga": {"stable_charges_in_HSE06": [1], "charge_transition_levels": []}, "v_N": {"stable_charges_in_HSE06": [3, 1, 0], "charge_transition_levels": [{"transition": "(+3/+1)", "above_valence_band_eV": {"HSE06": 0.43, "r2SCAN": -0.14, "r2SCAN_in_the_large_cell": -0.13}, "below_conduction_band_in_HSE06_eV": 2.77}, {"transition": "(+1/0)", "above_valence_band_eV": {"HSE06": 3.09, "r2SCAN": 2.42, "r2SCAN_in_the_large_cell": 2.42}, "below_conduction_band_in_HSE06_eV": 0.11}], "levels_of_metastable_charges_between": [{"transition": "(+3/+2)", "above_valence_band_eV": {"HSE06": 0.47, "r2SCAN": -0.13, "r2SCAN_in_the_large_cell": -0.11}, "below_conduction_band_in_HSE06_eV": 2.73}, {"transition": "(+2/+1)", "above_valence_band_eV": {"HSE06": 0.38, "r2SCAN": -0.15, "r2SCAN_in_the_large_cell": -0.14}, "below_conduction_band_in_HSE06_eV": 2.81}], "levels_at_or_just_beyond_an_edge_in_HSE06": [{"transition": "(0/-1)", "above_valence_band_eV": {"HSE06": 3.19, "r2SCAN": 2.61, "r2SCAN_in_the_large_cell": 2.61}, "below_conduction_band_in_HSE06_eV": 0.01}]}}, "states": [{"method": "HSE06", "charge": 4, "stable_for_fermi_levels_eV": null, "net_spin_μB": 0, "structure": "One Ge lies 0.82 Å from a 4-fold site of Ga, with 4 N at 1.83 to 2.14 Å and 3 Ga at 2.72 Å. A 4-fold site of N is empty, 2.77 Å from the Ge.", "energy_eV": {"HSE06": -127.847}, "of_which_Kumagai_Oba_correction_eV": 2.331}, {"method": "HSE06", "charge": 3, "stable_for_fermi_levels_eV": null, "net_spin_μB": 1, "structure": "One Ge lies on a 4-fold site of Ga, with 3 N at 1.86 Å. A 4-fold site of N is empty, 2.04 Å from the Ge. Its largest moments, in μB, are 0.36 on Ge.", "energy_eV": {"HSE06": -127.901}, "of_which_Kumagai_Oba_correction_eV": 1.322}, {"method": "HSE06", "charge": 2, "stable_for_fermi_levels_eV": [0.0, 2.19], "net_spin_μB": 0, "structure": "One Ge lies on a 4-fold site of Ga, with 3 N at 1.91 to 1.92 Å. A 4-fold site of N is empty, 1.81 Å from the Ge.", "energy_eV": {"HSE06": -128.151}, "of_which_Kumagai_Oba_correction_eV": 0.576, "nearest_atoms": ["Ge 0.74 0.43 0.30", "N 0.84 2.24 -0.28", "N 2.36 -0.40 -0.28", "N 0.84 0.49 2.22", "Ga -2.45 0.58 0.40", "Ga -0.72 -2.42 0.40", "Ga -0.73 -0.42 -2.50"], "next_state_found": {"method": "HSE06", "higher_by_eV": {"HSE06": 0.07}, "net_spin_μB": 0, "structure": "One Ge lies on a 4-fold site of Ga, with 3 N at 1.91 Å. A 4-fold site of N is empty, 1.83 Å from the Ge."}}, {"method": "HSE06", "charge": 1, "stable_for_fermi_levels_eV": [2.19, 2.46], "net_spin_μB": 1, "structure": "One Ge lies on a 4-fold site of Ga, with 3 N at 1.92 Å. A 4-fold site of N is empty, 1.94 Å from the Ge. Its largest moments, in μB, are 0.30 on Ge.", "energy_eV": {"HSE06": -125.961}, "of_which_Kumagai_Oba_correction_eV": 0.132, "nearest_atoms": ["Ge 0.00 0.00 -0.97", "N -1.55 -0.90 -1.66", "N 1.55 -0.89 -1.66", "N 0.00 1.79 -1.66", "Ga -1.56 -0.90 1.66", "Ga 1.56 -0.90 1.66", "Ga 0.00 1.81 1.67"]}, {"method": "HSE06", "charge": 0, "stable_for_fermi_levels_eV": [2.46, 3.2], "net_spin_μB": 0, "structure": "One Ge lies on a 4-fold site of Ga, with 3 N at 1.97 to 1.98 Å. A 4-fold site of N is empty, 1.91 Å from the Ge.", "energy_eV": {"HSE06": -123.5}, "of_which_Kumagai_Oba_correction_eV": 0, "nearest_atoms": ["Ge 0.00 0.00 -0.96", "Ga -1.46 -0.85 1.68", "Ga 1.47 -0.85 1.68", "Ga 0.00 1.70 1.68", "N -1.57 -0.91 -1.73", "N 1.57 -0.90 -1.73", "N 0.00 1.82 -1.73"], "next_state_found": {"method": "HSE06", "higher_by_eV": {"HSE06": 0.02}, "net_spin_μB": 0, "structure": "One Ge lies on a 4-fold site of Ga, with 3 N at 1.98 to 1.99 Å. A 4-fold site of N is empty, 1.90 Å from the Ge."}}, {"method": "HSE06", "charge": -1, "stable_for_fermi_levels_eV": null, "net_spin_μB": 1, "structure": "One Ge lies on a 4-fold site of Ga, with 3 N at 1.99 to 2.00 Å. A 4-fold site of N is empty, 1.85 Å from the Ge. Of the host's other atoms, these have drawn together: Ga–Ga from 3.18 to 2.65 Å. Its largest moments, in μB, are 0.29 on Ga and 0.11 on Ga.", "energy_eV": {"HSE06": -120.025}, "of_which_Kumagai_Oba_correction_eV": 0.185}, {"method": "HSE06", "charge": -2, "stable_for_fermi_levels_eV": null, "net_spin_μB": 0, "structure": "One Ge lies on a 4-fold site of Ga, with 3 N at 2.01 to 2.03 Å. A 4-fold site of N is empty, 1.79 Å from the Ge. Of the host's other atoms, these have drawn together: Ga–Ga from 3.18 to 2.60 Å and Ga–Ga from 3.18 to 2.61 Å.", "energy_eV": {"HSE06": -116.207}, "of_which_Kumagai_Oba_correction_eV": 0.68}], "search": {"charges_tried": [-2, -1, 0, 1, 2, 3, 4, 5, 6], "r2SCAN_relaxations_in_the_small_cell": 373, "r2SCAN_relaxations_in_the_main_cell": 38, "HSE06_relaxations": 18}, "host_crystal": {"lattice": "relaxed in r²SCAN", "primitive_cell_Å": ["3.1830 0.0000 0.0000", "-1.5915 2.7566 0.0000", "0.0000 0.0000 5.1833"], "atoms_Å": ["Ga 0.0000 1.8377 0.0001", "Ga 1.5915 0.9189 2.5917", "N 0.0000 1.8377 1.9530", "N 1.5915 0.9189 4.5447"], "static_permittivity_in_r2SCAN_xx_yy_zz": [9.6, 9.6, 10.6], "supercells": {"small": {"atoms": 72, "nearest_image_Å": 9.9}, "main": {"atoms": 156, "nearest_image_Å": 12.6, "matrix": [[3, -1, 1], [-2, -3, 2], [1, -2, -2]], "k_point": [0.23, 0.27, 0.25]}, "large": {"atoms": 312, "nearest_image_Å": 16.4}}}, "run_times": ["search of many r²SCAN relaxations, four at a time, in the small cell, 14 runs (71 to 72 atoms): 593 to 1,145 s each on 16 vCPUs (AMD EPYC).", "r²SCAN relaxation, in the main cell, 44 runs: 49 to 202 s each on 8 vCPUs (AMD EPYC, Intel Xeon).", "HSE06 band edges, in the primitive cell (4 atoms): 11 s on 32 vCPUs (AMD EPYC).", "r²SCAN band edges, in the primitive cell, 2 runs (4 atoms): 6 to 9 s each on 32 vCPUs (AMD EPYC).", "HSE06 relaxation, in the main cell, 19 runs: 6 to 17 s each on one H100.", "r²SCAN relaxation, in the large cell: 58 s on 32 vCPUs (AMD EPYC).", "r²SCAN relaxation, in the large cell, 4 runs: 6 to 8 s each on one H100."]}